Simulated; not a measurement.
{"title": "Dissociative adsorption, on bare Pt(111): MoO₂Cl₂ dissociates at its bond to Cl", "sort": "dissociative adsorption", "process": "Steps of this sort occur in chemical vapour and atomic layer deposition. These molecules and this surface are one of many combinations that were calculated for comparison, and need not be a working process.", "equation": "MoO₂Cl₂ → MoO₂Cl* + Cl*", "notation": "A star marks what is bound to the surface.", "surface": "bare Pt(111)", "molecules": ["MoO₂Cl₂, dichlorodioxomolybdenum"], "series": [{"series": "on several surfaces: MoO₂Cl₂ dissociates at its bond to Cl", "what_changes": "the surface", "here": "bare Pt(111)"}, {"series": "on bare Pt(111): a precursor of Mo dissociates at its bond to Cl", "what_changes": "the rest of the precursor", "here": "MoO₂Cl₂"}, {"series": "on bare Pt(111): MoO₂Cl₂ dissociates at its bond to L", "what_changes": "which ligand L reacts", "here": "Cl"}, {"series": "on bare Pt(111): MoO₂Cl₂ loses one Cl after another, the first as it arrives from the gas", "what_changes": "the number of ligands already lost", "here": 0}], "method": {"slab": "The slab was cut from the bulk crystal, with 4 atomic layers. The lowest 2 are held at the bulk's places. The cell has r²SCAN+rVV10's own lattice constants. For this record DFT relaxed all but the 32 held atoms of the slab's 64 (Pt₆₄), in a periodic cell of 11.10 by 11.10 Å at 120° (1.07 nm²) that is 27.5 Å high.", "dft": "Plane-wave PAW DFT in our DFT code, with a cutoff of 570 eV (around which the plane waves fade out), a 3×3 mesh of k-points centred on Γ, Gaussian smearing of 0.2 eV and a dipole correction. Each gas is one molecule in a box, at the same cutoff. Structures were converged on r²SCAN+rVV10's own forces, to 0.03 eV/Å unless a doubt says otherwise, by our optimiser, in which a learned potential only chooses the next point. Each energy is then a single point with a search for lower electronic states, magnetic ones included. The values in rev-vdW-DF2 and RPBE are such single points on r²SCAN+rVV10's structures, and not those methods' own minima or saddles. RPBE has no dispersion term, so can put a state that dispersion binds, as it does a large adsorbed molecule, far too high.", "search": "Paths were searched with the potential PET-MAD (PET-MAD-S 1.6, learned from r²SCAN without spin), with D3(BJ) added. From 6 choices of reacting atoms it relaxed 274 poses with the bonds half made, tried to climb from 42 of them to saddles, and drove the bonds from 20 other starts, and found 21 paths, repeats included. The choices were of these sorts: over one Pt atom; with the molecule's Mo brought to a Pt atom bonded to nine Pt, and its Cl to a Pt atom bonded to nine Pt; with only the ligand brought to a Pt atom bonded to nine Pt. A second learned potential made 189 further searches for saddles and relaxed 200 poses of the adsorbed gas. 7 of the lowest paths were then tried in DFT. The record gives one that runs downhill from the gas if there is one, and otherwise the lowest, preferring those without side reactions. Each saddle has a negative curvature in DFT, and was followed down on both sides. A lower path, or another reaction altogether, may exist. Any barrier between the gas and the path's start wasn't searched for in DFT.", "zero_point_terms": "They are harmonic, from the vibrations of 6 atoms at and around the reacting bonds, with all the others held. Each is for r²SCAN+rVV10's own states, and needn't suit a method whose value is between others.", "warnings": "The optimiser's points go through the program's interface for dynamics, which can warn of a trajectory's energy whenever the search jumps to an unrelated structure. A real change of electronic state at a given structure shows against its single point, and is then listed as a doubt."}, "known_errors": ["This sort of step missed our check against measurements. Against 10 barriers from the gas to the dissociation of H₂, CH₄ and NH₃ on elemental metals, derived from experiments, r²SCAN+rVV10 was off by 0.34 eV on average (55% of their mean size), and too low in 9. Of 24 differences over 0.3 eV between those cases, r²SCAN+rVV10 had the right sign in 24, and was off by 0.26 eV (35%) on average. Most of the references are for a rigid face, where ours relaxes. That of H₂ on Ru is on the way in from the gas, where ours is a later saddle. No precursor was checked.", "In 97 random steps of this kind, searched with one potential, a second search with twice the tries found a path more than 0.1 eV lower, or one with no barrier, in 16, where barriers averaged 0.9 eV. Three slower ones hadn't ended, and neither search can find a mechanism that wasn't among its routes.", "On our structures, mostly of non-metals, VASP's single points repeated 133 of r²SCAN+rVV10's barriers to 0.008 eV on average (1% of their mean size), and 159 reaction energies to 0.012 eV (1%). A finer k-mesh moved such values by under 0.01 eV on average (under 1%), and by 0.17 eV at most.", "Energies are electronic ones, extrapolated to no smearing, with no zero-point, thermal or entropy terms and no spin–orbit coupling. They hold for this slab and coverage, and the slab's size wasn't varied for this case."], "doubts": ["Some of these results are doubtful; see the notes after them."], "reacting_bonds": {"site_and_mechanism": "with only the ligand brought to a Pt atom bonded to nine Pt", "bonds_to_break": ["Mo65–Cl68"], "pairs_that_the_search_drew_together": ["Cl68–Pt60"]}, "outcome": "One saddle was found on the path.", "values": [{"quantity": "barrier, for a later part of the step", "definition": "The energy of the saddle less that of the path's start.", "eV": {"r²SCAN+rVV10": 0.08, "rev-vdW-DF2": 0.07, "RPBE": 0.12}, "agreement": "The slab's 2 methods with dispersion span 0.01 eV.", "zero_point_term_to_add_eV": {"r²SCAN+rVV10": -0.01}}, {"quantity": "saddle's energy from the gas, for a later part of the step", "definition": "The energy of the saddle less that of the reactants apart. It's negative where the saddle lies below the gas's level.", "eV": {"r²SCAN+rVV10": -1.61, "rev-vdW-DF2": -1.06, "RPBE": 0.57}, "agreement": "The slab's 2 methods with dispersion agree on the sign, and span 0.55 eV, or 34% of r²SCAN+rVV10's value. RPBE, without dispersion, has the opposite sign to r²SCAN+rVV10.", "zero_point_term_to_add_eV": {"r²SCAN+rVV10": 0.0}}, {"quantity": "reverse barrier, for a part of the step", "definition": "The energy of the saddle less that of the path's end.", "eV": {"r²SCAN+rVV10": 0.03, "rev-vdW-DF2": 0.02, "RPBE": 0.0}, "agreement": "The slab's 2 methods with dispersion span 0.01 eV.", "zero_point_term_to_add_eV": {"r²SCAN+rVV10": 0.0}}, {"quantity": "largest rise", "definition": "Each method's own largest rise from one state to a later one, between the reactants and the products, among the states that it calculated. In r²SCAN+rVV10 it's from the path's start to the saddle.", "eV": {"r²SCAN+rVV10": 0.08, "rev-vdW-DF2": 0.07, "RPBE": 0.58}, "agreement": "The slab's 2 methods with dispersion span 0.01 eV.", "zero_point_term_to_add_eV": {"r²SCAN+rVV10": -0.01}}, {"quantity": "reaction energy", "definition": "The energy of the path's end less that of the reactants apart. It's negative where the step releases energy. The product is the minimum in which this path ends, and may not be the lowest.", "eV": {"r²SCAN+rVV10": -1.64, "rev-vdW-DF2": -1.08, "RPBE": 0.58}, "agreement": "The slab's 2 methods with dispersion agree on the sign, and span 0.56 eV, or 34% of r²SCAN+rVV10's value. RPBE, without dispersion, has the opposite sign to r²SCAN+rVV10.", "zero_point_term_to_add_eV": {"r²SCAN+rVV10": 0.0}}, {"quantity": "reaction energy to the lowest product found", "definition": "The same equation's energy, to the lowest product of a separate search over sites and conformers, which a learned potential proposed and DFT relaxed. No path to that product was calculated. This case's series take this value. Its route or site, before it relaxed: over one Pt atom. In it Mo65 is bonded to O67, O66, Cl69, Pt63, Pt64 and Pt52; Cl68 is bonded to Pt60, Pt55 and Pt56.", "eV": {"r²SCAN+rVV10": -1.92, "rev-vdW-DF2": -1.35, "RPBE": 0.2}, "agreement": "The slab's 2 methods with dispersion agree on the sign, and span 0.57 eV, or 30% of r²SCAN+rVV10's value. RPBE, without dispersion, has the opposite sign to r²SCAN+rVV10."}], "rate_constants": {"about": "log₁₀ of rates in s⁻¹ over one saddle at one site, by harmonic transition-state theory. Each takes its method's energies, and r²SCAN+rVV10's quantum vibrations of the atoms that the zero-point terms cover, with those under 50 cm⁻¹ raised to that. The spread is that of the methods with dispersion. It isn't the whole error, since tunnelling, other paths, anharmonic motion and the other atoms' entropy are left out. None is given where a barrier is too low for the theory, or from a molecule that the method binds by under 3kT. They haven't been checked against measurements, and aren't rates of growth or etching.", "tables": [{"of": "From the path's start over the saddle. The molecule can desorb instead, so this doesn't rank gases by how readily they react. That saddle is only a later part's, and an earlier one may lie higher.", "rates": [{"celsius": 100, "log10_per_second": {"r²SCAN+rVV10": 11.4, "rev-vdW-DF2": 11.5, "RPBE": null}, "spread_in_decades": 0.1}, {"celsius": 200, "log10_per_second": {"r²SCAN+rVV10": 11.6, "rev-vdW-DF2": 11.7, "RPBE": null}, "spread_in_decades": 0.1}, {"celsius": 300, "log10_per_second": {"r²SCAN+rVV10": 11.8, "rev-vdW-DF2": 11.8, "RPBE": null}, "spread_in_decades": 0.0}, {"celsius": 400, "log10_per_second": {"r²SCAN+rVV10": 11.9, "rev-vdW-DF2": 11.9, "RPBE": null}, "spread_in_decades": 0.0}]}]}, "notes": ["In the potential, 14 of the 21 paths that were found reached the product with no saddle."], "states": {"about": "All of these are r²SCAN+rVV10's, unless a key names another method. An atom's number is its place in the cell, and a bonded neighbour is any atom within about 1.3 times the sum of the covalent radii, which at a saddle can be a mere contact. Energies count from the surface before the step, with any arriving gas far away. An imaginary wavenumber is from DFT's curvature along a direction that the optimiser's model gave, so its size is a lower limit. Where a molecule has no bound empty level, its LUMO is a state of its box. A d band's centre is taken from 10 eV below the Fermi level to 5 eV above. The dipole is the whole cell's, and is positive where its positive end is on top.", "in_order": [{"state": "the surface before the step", "is": "a minimum", "bonded_neighbours_Å": {"Pt60": "9 Pt at 2.77 to 2.79"}, "bader_charges_e": {"Pt60": -0.05}, "work_function_eV": 5.82, "d_band_centres_from_the_fermi_level_eV": {"Pt60": -2.43}, "dipole_e_Å": 0.0}, {"state": "the arriving gas", "is": "a molecule of MoO₂Cl₂", "lengths_Å": {"Mo65–Cl68": 2.25}, "bonded_neighbours_Å": {"Mo65": "O67 1.68, O66 1.68, Cl69 2.25, Cl68 2.25", "Cl68": "Mo65 2.25"}, "bader_charges_e": {"Mo65": 2.46, "Cl68": -0.48}, "homo_lumo_gap_eV": {"r²SCAN+rVV10": 4.18}}, {"state": "the path's start", "is": "a minimum", "energy_eV": -1.69, "lengths_Å": {"Mo65–Cl68": 3.1, "Cl68–Pt60": 2.3}, "bonded_neighbours_Å": {"Pt60": "Cl68 2.30, 9 Pt at 2.76 to 2.86", "Mo65": "O67 1.75, O66 1.75, Cl69 2.25, Pt55 2.49, Pt59 2.84, Pt54 2.87", "Cl68": "Pt60 2.30"}, "bader_charges_e": {"Pt60": 0.13, "Mo65": 2.17, "Cl68": -0.41, "sum over the atoms from the gas": -0.34}, "work_function_eV": 6.04, "dipole_e_Å": -0.12, "other_bonds_since_the_reactants": "Pt54–Mo65, Pt54–O67, Pt55–Mo65, Pt59–Mo65 and Pt59–O66 formed"}, {"state": "the saddle", "is": "a saddle", "energy_eV": -1.61, "lengths_Å": {"Mo65–Cl68": 3.26, "Cl68–Pt60": 2.35}, "imaginary_wavenumber_per_cm": 63, "bonded_neighbours_Å": {"Pt60": "Cl68 2.35, 9 Pt at 2.70 to 2.94", "Mo65": "O66 1.74, O67 1.75, Cl69 2.26, Pt55 2.48, Pt54 2.81, Pt59 2.89", "Cl68": "Pt60 2.35, Pt56 2.79"}, "bader_charges_e": {"Pt60": 0.1, "Mo65": 2.16, "Cl68": -0.38, "sum over the atoms from the gas": -0.34}, "work_function_eV": 5.93, "dipole_e_Å": -0.06, "other_bonds_since_the_reactants": "Pt54–Mo65, Pt54–O67, Pt55–Mo65, Pt56–Cl68, Pt59–Mo65 and Pt59–O66 formed"}, {"state": "the path's end", "is": "a minimum", "energy_eV": -1.64, "lengths_Å": {"Mo65–Cl68": 3.43, "Cl68–Pt60": 2.43}, "bonded_neighbours_Å": {"Pt60": "Cl68 2.43, 9 Pt at 2.69 to 2.98", "Mo65": "O66 1.74, O67 1.75, Cl69 2.25, Pt55 2.49, Pt54 2.77, Pt59 2.90", "Cl68": "Pt60 2.43, Pt56 2.47"}, "bader_charges_e": {"Pt60": 0.08, "Mo65": 2.15, "Cl68": -0.35, "sum over the atoms from the gas": -0.32}, "work_function_eV": 5.85, "dipole_e_Å": -0.02, "other_bonds_since_the_reactants": "Pt54–Mo65, Pt54–O67, Pt55–Mo65, Pt56–Cl68, Pt59–Mo65 and Pt59–O66 formed"}]}, "structures": {"about": "Positions in Å of the reacting groups and the atoms that hold them, with the vacuum along +z. The slab is periodic in its plane, so two bonded atoms may be printed a cell apart. The minima and saddles are r²SCAN+rVV10's.", "the path's start": "Pt54 6.98 -0.93 12.84; Pt55 5.51 1.62 12.87; Pt56 4.17 4.00 12.78; Pt59 8.51 1.63 12.86; Pt60 6.98 4.04 12.85; Mo65 6.71 0.99 14.96; O66 8.38 1.48 14.98; O67 6.78 -0.76 14.96; Cl68 6.74 4.08 15.14; Cl69 5.43 1.40 16.77", "the saddle": "Pt54 7.00 -0.91 12.84; Pt55 5.50 1.60 12.81; Pt56 4.18 4.03 12.81; Pt59 8.48 1.68 12.86; Pt60 7.03 4.12 12.83; Mo65 6.61 0.93 14.93; O66 8.18 1.68 15.03; O67 6.91 -0.80 14.96; Cl68 5.98 4.12 14.94; Cl69 5.20 1.24 16.66", "the path's end": "Pt54 7.00 -0.89 12.84; Pt55 5.50 1.61 12.80; Pt56 4.17 4.06 12.84; Pt59 8.46 1.71 12.87; Pt60 7.04 4.15 12.82; Mo65 6.59 0.89 14.92; O66 8.09 1.74 15.05; O67 6.97 -0.82 14.97; Cl68 5.65 4.19 14.81; Cl69 5.10 1.21 16.58"}, "notes_on_the_results": {"doubts": ["Off the path, the search met a minimum at -1.71 eV in r²SCAN+rVV10, in which bonds have already changed (Mo65–Cl68 parted). So there may be an easier way, and no value counts from it.", "At the path's start Mo65–Cl68 parted already. No saddle was located for that, and one may lie higher.", "The program warned of the electronic state or energy of the lowest product (unconfirmed nonmagnetic state).", "At the saddle none of the step's own bonds is clearly forming or breaking: each is either well beyond a bond's length or little changed by the unstable mode, in which Cl68 moves most. So it's either a very loose saddle or that of another motion on the way, such as a group's turning. Values that rest on it are this path's, and a better path may lie lower.", "The program warned of the electronic state or energy of the surface before the step (unconfirmed nonmagnetic state).", "The program warned of the electronic state or energy of the path's start (unconfirmed nonmagnetic state).", "The program warned of the electronic state or energy of the saddle (unconfirmed nonmagnetic state).", "The program warned of the electronic state or energy of the path's end (unconfirmed nonmagnetic state)."]}, "run_times": ["search for the step's paths with the learned potential PET-MAD and D3(BJ) (69 atoms): 2,128 s on 16 vCPUs (AMD EPYC).", "first guesses at the step's saddles with the learned potential PET-MAD and D3(BJ) (69 atoms): 352 s on 16 vCPUs (AMD EPYC).", "searches for saddles and their ends with a learned potential, and not DFT, 3 runs (69 atoms): 11 to 26 s each on one shared H100.", "turning groups about their bonds, with no energies: 2 s on 4 vCPUs (AMD EPYC).", "relaxations with a learned potential, and not DFT, 2 runs (69 atoms): 17 to 55 s each on one shared H100.", "checks of the proposed structures with the learned potential PET-MAD and D3(BJ), 2 runs (69 atoms): 21 to 111 s each on 8 vCPUs (AMD EPYC).", "r²SCAN+rVV10 relaxation in our DFT code, with the learned potential PET-MAD choosing the steps, 9 runs (64 to 69 atoms): 159 to 704 s each on 16 vCPUs (AMD EPYC).", "r²SCAN+rVV10 single point in our DFT code, with a search for lower electronic states, 12 runs (64 to 69 atoms): 2,543 to 4,062 s each on 16 vCPUs (AMD EPYC, Intel Xeon).", "r²SCAN+rVV10 relaxation of a molecule in our DFT code, with the learned potential PET-MAD choosing the steps (5 atoms): 41 s on 8 vCPUs (AMD EPYC).", "r²SCAN+rVV10 single point of a molecule in our DFT code, with a search for lower electronic states (5 atoms): 53 s on 8 vCPUs (AMD EPYC).", "r²SCAN+rVV10 search for saddles and their ends in our DFT code, with the learned potential PET-MAD choosing the steps (69 atoms): 20,490 s on 16 vCPUs (Intel Xeon).", "search for the lowest product with the learned potential PET-MAD and D3(BJ) (69 atoms): 313 s on 16 vCPUs (Intel Xeon).", "rev-vdW-DF2 single point in our DFT code, with a search for lower electronic states, 3 runs (64 to 69 atoms): 528 to 836 s each on 16 vCPUs (AMD EPYC).", "RPBE single point in our DFT code, with a search for lower electronic states, 3 runs (64 to 69 atoms): 449 to 723 s each on 16 vCPUs (AMD EPYC).", "rev-vdW-DF2 single point of a molecule in our DFT code, with a search for lower electronic states (5 atoms): 41 s on 8 vCPUs (AMD EPYC).", "RPBE single point of a molecule in our DFT code, with a search for lower electronic states (5 atoms): 28 s on 8 vCPUs (Intel Xeon).", "rev-vdW-DF2 single points on 3 structures in our DFT code, with a search for lower electronic states (69 atoms): 1,889 s on 16 vCPUs (AMD EPYC).", "RPBE single points on 3 structures in our DFT code, with a search for lower electronic states (69 atoms): 2,071 s on 16 vCPUs (AMD EPYC).", "r²SCAN+rVV10 force constants by finite differences in our DFT code, 5 runs (64 to 69 atoms): 254 to 2,834 s each on 16 vCPUs (AMD EPYC, Intel Xeon).", "r²SCAN+rVV10 force constants by finite differences in our DFT code (5 atoms): 206 s on 8 vCPUs (Intel Xeon)."]}